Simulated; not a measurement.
{"formula": "SrPdGe2", "space_group": "R-3m", "property": "Bader charges", "method": {"name": "r²SCAN, with Bader's analysis of the density", "program": "our DFT code", "known_error": "In our tests on over 100 crystals, our DFT code's and VASP's mean charges of an element differed by 0.01 e in the median, and by about 0.3 e at most, in perchlorates, where our DFT code's match a calculation with all the electrons."}, "notes": ["A Bader charge is not an oxidation state: in a salt it's usually smaller, and in an alloy it also counts how the atoms share the space.", "Our own script averages the atoms' charges, and gives any maximum of the density on a bond between two like atoms of a non-metal or metalloid to those atoms.", "Electrons between the atoms, as in an electride, count as an atom's unless the density has a maximum there."], "caution": "The crystal's structure or ground state is in some doubt; see the notes after the results.", "values": {"mean_charges_e": {"Sr": 1.38, "Pd": -0.71, "Ge": -0.33}, "mean_basin_volumes_Å3": {"Sr": 19.7, "Pd": 22.0, "Ge": 23.1}}, "structure": {"cell": {"a": 4.26, "c": 16.8}, "sites": [["Sr", "3a", 0, 0, 0], ["Pd", "3b", 0, 0, 0.5], ["Ge", "6c", 0, 0, 0.212]], "relaxed_in": "r²SCAN", "starting_structure": "a calculated one from the Alexandria database"}, "ground_state": {"method": "r²SCAN", "program": "our DFT code", "energy_above_hull_meV_per_atom": 33, "magnetic_order": "none"}, "notes_on_the_results": {"notes": ["The remaining notes are on the crystal's structure and ground state.", "Another structure of this formula, one built by analogy with a form of SrNiGe₂, in space group Cmcm, lies 14 meV per atom below the crystal."]}, "run_times": {"this_property": ["Our DFT code, r²SCAN single point with Bader charges (4 atoms, 2,560 k-points): 33 s on 4 vCPUs (Intel Xeon)."]}}